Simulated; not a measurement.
{"formula": "CaCu8In3", "space_group": "R3m", "property": "Bader charges", "method": {"name": "r²SCAN, with Bader's analysis of the density", "program": "our DFT code", "known_error": "In our tests on over 100 crystals, our DFT code's and VASP's mean charges of an element differed by 0.01 e in the median, and by about 0.3 e at most, in perchlorates, where our DFT code's match a calculation with all the electrons."}, "notes": ["Sites are numbered by element in the order of the structure's list, and are given only where an element's atoms differ by 0.05 e or more.", "A Bader charge is not an oxidation state: in a salt it's usually smaller, and in an alloy it also counts how the atoms share the space.", "Our own script averages the atoms' charges, and gives any maximum of the density on a bond between two like atoms of a non-metal or metalloid to those atoms.", "Electrons between the atoms, as in an electride, count as an atom's unless the density has a maximum there."], "structure": {"cell": {"a": 5.029, "c": 24.807}, "sites": [["Ca", "3a", 0, 0, 0], ["Cu", "3a", 0, 0, 0.1871], ["Cu", "3a", 0, 0, 0.6878], ["Cu", "9b", 0.1654, 0.8346, 0.7722], ["Cu", "9b", 0.1676, 0.8324, 0.2688], ["In", "3a", 0, 0, 0.377], ["In", "3a", 0, 0, 0.4995], ["In", "3a", 0, 0, 0.8742]], "relaxed_in": "r²SCAN", "starting_structure": "a calculated one from the Alexandria database"}, "values": {"mean_charges_e": {"Ca": 1.31, "Cu": -0.26, "In": 0.26}, "charges_of_unlike_sites_e": {"Cu1": -0.18, "Cu2": -0.34, "Cu3": -0.25, "Cu4": -0.27, "In1": 0.11, "In2": 0.42, "In3": 0.25}, "mean_basin_volumes_Å3": {"Ca": 12.1, "Cu": 14.0, "In": 19.0}}, "ground_state": {"method": "r²SCAN", "program": "our DFT code", "energy_above_hull_meV_per_atom": 60, "magnetic_order": "none"}, "run_times": {"this_property": ["Our DFT code, r²SCAN single point with Bader charges (12 atoms, 500 k-points): 64 s on 4 vCPUs (AMD EPYC)."]}}